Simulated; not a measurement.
{"formula": "Cs2GdYO4", "space_group": "P-3m1", "property": "magnetic ordering temperature, exchange couplings and magnons", "method": {"name": "r²SCAN fit to collinear orders' energies, with a classical Monte Carlo", "program": "The DFT code and UppASD 6.0.2", "known_error": "Our tests had too few crystals with such spins to give its error."}, "notes": ["These values belong to the calculated collinear order, which may well not be the real one, and another order would have others.", "The couplings are from the energies of collinear orders, with the relaxed crystal held. 14 runs were made, in cells of up to 32 atoms. The k-meshes have 18 to 49 points.", "The model leaves out anisotropy, which can hold a collinear order against a small gain.", "The Curie–Weiss temperature is much rougher than an ordering temperature, and can have the wrong sign where couplings compete.", "A coupling's neighbours are the number of such pairs that an atom of its first site has, on average.", "With the same couplings, quantum spins S would have mean-field and Curie–Weiss temperatures (S + 1)/S times as large as these classical ones.", "The model leaves out the spins' dipolar energy, which matters where they order at a few kelvin.", "The remaining notes are on the crystal's structure and ground state.", "The gap in r²SCAN is typically 20 to 30% too narrow, by our tests.", "r²SCAN can choose the wrong magnetic order, or give one to a crystal that really has none."], "caution": "Some of these results are doubtful; see the notes after them.", "structure": {"cell": {"a": 3.561, "c": 13.677}, "sites": [["Cs", "2d", "1/3", "2/3", 0.2511], ["Gd", "1a", 0, 0, 0], ["Y", "1b", 0, 0, 0.5], ["O", "2d", "1/3", "2/3", 0.5815], ["O", "2d", "1/3", "2/3", 0.9158]], "relaxed_in": "r²SCAN", "starting_structure": "a calculated one from the Open Quantum Materials Database"}, "values": {"neel_temperature_K": null, "mean_field_temperature_K": null, "curie_weiss_temperature_K": -24, "model_keeps_the_order": false, "magnon_bandwidth_meV": null, "mean_spins_with_what_they_induce_μB": {"Gd": 7.0}, "chief_couplings": [{"pair": "Gd–Gd", "distance_Å": 3.56, "neighbours": 6, "spins": "67% opposed", "J_meV": -1.03}, {"pair": "Gd–Gd", "distance_Å": 6.17, "neighbours": 6, "spins": "67% opposed", "J_meV": -0.01}, {"pair": "Gd–Gd", "distance_Å": 7.12, "neighbours": 6, "spins": "parallel", "J_meV": 0.0}]}, "ground_state": {"method": "r²SCAN", "program": "dft", "energy_above_hull_meV_per_atom": 2, "magnetic_order": "antiferromagnetic"}, "notes_on_the_results": {"notes": ["They are fitted to E = −Σ J e·e over pairs of unit vectors, so a positive J favours parallel spins. There are 4 couplings, out to 13.7 Å, which take in those of longer bonds. Of the couplings, 1 is too small to tell from none, and taken as none. The fit misses the energies by 0.00 meV per spin, where those energies span 4.2 meV per spin.", "All of one atom's couplings add up to: Gd +2.10 meV. In such a sum each counts as positive where it favours this order. In the model, parallel spins lie 4.2 meV per spin above this order, with the structure held.", "Cooled in UppASD, the model ends in a spiral or canted state, 0.48 meV per spin below this order. That gain is 31.5% of the cooled state's energy. In that state the Gd–Gd pairs at 3.56 Å that are parallel in this order have a mean cosine of −0.50, and the Gd–Gd pairs at 3.56 Å that are opposed in this order have a mean cosine of −0.50.", "In a classical Monte Carlo (UppASD) the cooled state orders at 3.6 K, against 12 K in mean field. Since that state isn't the collinear order that was calculated, neither of its temperatures is given as a value. In one direction its order has next to no stiffness, since its layers or chains are hardly coupled or since couplings cancel, and a lone layer or chain of such spins never quite orders. So the Monte Carlo's figure is only an estimate: the temperature at which the order spreads across the finite sample that was simulated, or across one of its layers. Whether and where the real crystal orders would depend on its anisotropy and on quantum fluctuations, which are left out."]}, "run_times": {"this_property": ["r²SCAN single point, 6 runs (16 atoms, spin-polarised): from 20 s to 32 s (both of those: 49 k-points) on 4 vCPUs (Intel Xeon), summing to 2.6 min.", "r²SCAN single point, 8 runs (32 atoms, spin-polarised): from 14 s to 46 s (both of those: 20 k-points) on 16 vCPUs (Intel Xeon), summing to 3.8 min.", "UppASD, classical Heisenberg Monte Carlo temperature scan with the model's ground state (2 spins and 18 couplings per cell, supercells of some thousands of spins): 56 s on 16 vCPUs (Intel Xeon).", "Together these used 86 vCPU-minutes."]}}